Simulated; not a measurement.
{"material": "monolayer Sb₂Te₃ on Tl(0001)", "family": "contacts to monolayer semiconductors", "design": {"channel": "Sb2Te3", "contact": "Tl", "face": null}, "system": "monolayer Sb₂Te₃ on Tl(0001)", "channel": "Sb₂Te₃", "contact": "Tl", "contact_structure": "hcp", "contact_face": "(0001)", "method": "One unstrained sheet on a slab of the contact, relaxed in r²SCAN+rVV10 by our DFT code, with 0.1 eV of Gaussian smearing, from a structure that the learned potential PET-MAD had chosen and relaxed. The Fermi level and the electrostatic potential are from r²SCAN+rVV10 single points in our DFT code. The work of separation is from r²SCAN+rVV10 single points on the whole and its two parts, in our DFT code. The free sheet's HSE06 band edges, from our DFT code, with corrections for spin–orbit coupling and the k-mesh from r²SCAN+rVV10 in VASP 6.6.1 (our patched build), are placed by the electrostatic potential at the sheet's innermost atoms. The values are the cells' weighted mean. The sheet can shift the work function even of this contact's underside, so that is taken from a single point on each bare slab, with the contact's atoms left in place, in r²SCAN+rVV10 in our DFT code. The change in the vacuum level is counted from that bare underside too, so it includes any change that the sheet makes by moving the contact's top atoms.", "check_against_measurements": {"summary": "Against published spectra of 18 monolayers on clean conductors (such as those of Bruix et al.), hole barriers were 0.20 eV off (root mean square, and 0.64 at worst), and the change from one channel to another 0.13 eV off, while three monolayer transistors' electron barriers (Xing et al. and Liu et al.) were 0.16 to 0.63 eV under the calculated ones. The change from one contact to another is much less sure: in those spectra it was 0.23 eV off, no better than predicting no change (0.20), and in devices, mostly of thicker flakes that were calculated as one sheet, it was 0.34 eV off against 0.42, a gain that rests on one laboratory's series, with only 5 of 14 large calculated changes measured at half their size or more. One more measured contact gave no result, as its relaxation didn't settle. A later comparison, with one spectrum each of MoSSe, WSSe, PtTe₂, phosphorene, arsenene and PbI₂ (such as that of Sakano et al.), was worse: their hole barriers were 0.38 eV off (0.73 for phosphorene), and a change of channel 0.41 eV, against 0.73 for predicting none. Beyond those, only the dichalcogenides of Mo and W, PtSe₂, InSe and GaSe were compared. The other properties, the metallic compounds and most of the other contacts weren't.", "properties": {"electron barrier": {"bar": "missed, with an error of 0.23 eV in a change of contact in spectra, against 0.20 for predicting no change, though it met the bar in devices and, over all the spectra, for a change of channel", "least_change_taken_as_resolved": "0.45 eV"}, "hole barrier": {"bar": "missed, with an error of 0.23 eV in a change of contact in spectra, against 0.20 for predicting no change, though it met the bar in devices and, over all the spectra, for a change of channel", "least_change_taken_as_resolved": "0.45 eV"}}, "failed": {"a barrier's change between two contacts, against spectra": "an error in a change of 0.23 eV, against a bar of 0.40 and 0.20 for predicting no change, though it beat that against devices"}}, "limits": "This is an ideal, clean and static contact to an undoped sheet, unlike a metal that is evaporated straight onto one. The free sheet's edges are moved rigidly, which leaves out the contact's screening of the gap and the mixing of their states. Barriers read from transistors can be far lower. Only pure Fe, Co and Ni have spin, and no charge density wave is looked for, though a contact's free top layer can relax into one. A thin slab's work function and the change in its vacuum level swing with its thickness, and the sheet can settle differently on each slab. Here the two slabs' changes are 0.07 eV apart (2.0% of the work function).", "caution": "Some of these results are doubtful; see the notes after them.", "definitions": "The electron barrier is the sheet's conduction edge less the Fermi level, and the hole barrier the Fermi level less its valence edge. The spacing is between the two facing planes of atoms. The work of separation parts the two without letting either relax.", "free_sheet": {"structure": "quintuple layer", "lattice_A": [4.263, 4.263], "ionisation_energy_eV": 5.16, "electron_affinity_eV": 4.426}, "values": {"electron_barrier_eV": -0.329, "hole_barrier_eV": 1.063, "work_function_of_slab_underside_eV": 3.561, "vacuum_level_change_on_adding_sheet_eV": 0.597, "rigid_work_of_separation_J_per_m2": 0.518, "spacing_between_outer_planes_A": 2.998}, "cells": [{"contact_thickness": "4 planes", "contact_strains": [0.0112, 0.0112], "area_A2": 141.67, "weight": 0.5, "values": {"electron_barrier_eV": -0.306, "hole_barrier_eV": 1.04, "work_function_of_slab_underside_eV": 3.546, "vacuum_level_change_on_adding_sheet_eV": 0.633, "rigid_work_of_separation_J_per_m2": 0.492, "spacing_between_outer_planes_A": 3.027}, "largest_force_eV_per_A": 0.026, "structure_from_learned_potential": {"cell_A": [[12.79, 0.0, 0.0], [-6.395, 11.076, 0.0], [0.0, 0.0, 32.696]], "symbols": ["Sb", "Sb", "Te", "Te", "Te", "Sb", "Sb", "Te", "Te", "Te", "Sb", "Sb", "Te", "Te", "Te", "Sb", "Sb", "Te", "Te", "Te", "Sb", "Sb", "Te", "Te", "Te", "Sb", "Sb", "Te", "Te", "Te", "Sb", "Sb", "Te", "Te", "Te", "Sb", "Sb", "Te", "Te", "Te", "Sb", "Sb", "Te", "Te", "Te", "Tl", "Tl", "Tl", "Tl", "Tl", "Tl", "Tl", "Tl", "Tl", "Tl", "Tl", "Tl", "Tl", "Tl", "Tl", "Tl", "Tl", "Tl", "Tl", "Tl", "Tl", "Tl", "Tl", "Tl", "Tl", "Tl", "Tl", "Tl", "Tl", "Tl", "Tl", "Tl", "Tl", "Tl", "Tl", "Tl", "Tl", "Tl", "Tl", "Tl", "Tl", "Tl", "Tl", "Tl", "Tl", "Tl", "Tl", "Tl", "Tl", "Tl", "Tl", "Tl"], "positions_A": [[6.266, 4.309, 20.014], [6.278, 6.79, 23.993], [8.4, 5.558, 21.964], [6.279, 4.328, 25.688], [6.294, 6.762, 18.252], [4.169, 8.018, 20.031], [4.15, 10.488, 23.995], [6.291, 9.261, 21.98], [4.145, 8.026, 25.688], [4.183, 10.478, 18.251], [2.052, 11.706, 20.02], [2.017, 14.173, 24.001], [4.157, 12.955, 21.965], [2.015, 11.713, 25.69], [2.023, 14.175, 18.257], [10.541, 4.356, 20.024], [10.535, 6.787, 23.994], [12.675, 5.565, 21.961], [10.544, 4.328, 25.69], [10.534, 6.822, 18.262], [8.4, 8.022, 20.037], [8.411, 10.48, 23.996], [10.53, 9.254, 21.98], [8.407, 8.01, 25.694], [8.416, 10.481, 18.27], [6.293, 11.723, 20.034], [6.281, 14.171, 23.996], [8.417, 12.928, 21.978], [6.276, 11.722, 25.696], [6.251, 14.178, 18.263], [14.802, 4.313, 20.034], [14.808, 6.788, 23.993], [16.937, 5.553, 21.961], [14.814, 4.328, 25.687], [14.809, 6.788, 18.346], [12.676, 8.033, 20.036], [12.673, 10.48, 23.994], [14.821, 9.252, 21.962], [12.672, 8.016, 25.687], [12.703, 10.505, 18.263], [10.558, 11.698, 20.036], [10.548, 14.167, 23.993], [12.686, 12.934, 21.962], [10.555, 11.712, 25.693], [10.531, 14.144, 18.254], [0.063, 0.097, 15.36], [3.537, 0.779, 15.364], [1.401, 3.4, 15.325], [-1.3, 5.538, 15.347], [-4.065, 8.437, 15.375], [6.734, 1.788, 15.438], [4.666, 4.63, 15.342], [1.929, 6.836, 15.148], [-0.747, 9.038, 15.342], [10.368, 2.339, 15.422], [8.023, 5.159, 15.413], [5.207, 8.021, 15.338], [2.507, 10.257, 15.358], [-0.492, 1.988, 12.478], [2.952, 2.84, 12.478], [0.492, 5.396, 12.478], [-1.968, 7.952, 12.478], [-4.427, 10.508, 12.478], [6.395, 3.692, 12.478], [3.935, 6.248, 12.478], [1.476, 8.804, 12.478], [5.411, 0.284, 12.478], [9.838, 4.544, 12.478], [7.379, 7.1, 12.478], [4.919, 9.656, 12.478], [8.855, 1.136, 12.478], [0.0, 0.0, 9.771], [3.443, 0.852, 9.771], [0.984, 3.408, 9.771], [-1.476, 5.964, 9.771], [-3.935, 8.52, 9.771], [6.887, 1.704, 9.771], [4.427, 4.26, 9.771], [1.968, 6.816, 9.771], [-0.492, 9.372, 9.771], [10.33, 2.556, 9.771], [7.871, 5.112, 9.771], [5.411, 7.668, 9.771], [2.952, 10.224, 9.771], [-0.492, 1.988, 7.0], [2.952, 2.84, 7.0], [0.492, 5.396, 7.0], [-1.968, 7.952, 7.0], [-4.427, 10.508, 7.0], [6.395, 3.692, 7.0], [3.935, 6.248, 7.0], [1.476, 8.804, 7.0], [5.411, 0.284, 7.0], [9.838, 4.544, 7.0], [7.379, 7.1, 7.0], [4.919, 9.656, 7.0], [8.855, 1.136, 7.0]]}, "structure_after_dft": {"cell_A": [[12.79, 0.0, 0.0], [-6.395, 11.076, 0.0], [0.0, 0.0, 32.696]], "symbols": ["Sb", "Sb", "Te", "Te", "Te", "Sb", "Sb", "Te", "Te", "Te", "Sb", "Sb", "Te", "Te", "Te", "Sb", "Sb", "Te", "Te", "Te", "Sb", "Sb", "Te", "Te", "Te", "Sb", "Sb", "Te", "Te", "Te", "Sb", "Sb", "Te", "Te", "Te", "Sb", "Sb", "Te", "Te", "Te", "Sb", "Sb", "Te", "Te", "Te", "Tl", "Tl", "Tl", "Tl", "Tl", "Tl", "Tl", "Tl", "Tl", "Tl", "Tl", "Tl", "Tl", "Tl", "Tl", "Tl", "Tl", "Tl", "Tl", "Tl", "Tl", "Tl", "Tl", "Tl", "Tl", "Tl", "Tl", "Tl", "Tl", "Tl", "Tl", "Tl", "Tl", "Tl", "Tl", "Tl", "Tl", "Tl", "Tl", "Tl", "Tl", "Tl", "Tl", "Tl", "Tl", "Tl", "Tl", "Tl", "Tl", "Tl", "Tl", "Tl"], "positions_A": [[6.273, 4.309, 19.97], [6.282, 6.788, 23.957], [8.401, 5.559, 21.956], [6.28, 4.331, 25.641], [6.287, 6.766, 18.24], [4.168, 8.023, 20.0], [4.152, 10.482, 23.957], [6.284, 9.261, 21.958], [4.14, 8.021, 25.65], [4.182, 10.484, 18.238], [2.042, 11.716, 19.971], [2.019, 14.174, 23.942], [4.157, 12.953, 21.956], [2.017, 11.71, 25.641], [2.018, 14.176, 18.207], [10.532, 4.347, 19.974], [10.545, 6.791, 23.956], [12.669, 5.556, 21.953], [10.55, 4.328, 25.642], [10.527, 6.818, 18.245], [8.399, 8.026, 19.995], [8.414, 10.481, 23.988], [10.536, 9.247, 21.959], [8.412, 8.021, 25.661], [8.413, 10.482, 18.228], [6.292, 11.72, 19.994], [6.282, 14.174, 23.957], [8.422, 12.934, 21.958], [6.285, 11.714, 25.661], [6.256, 14.181, 18.246], [14.803, 4.31, 20.003], [14.81, 6.79, 23.959], [16.947, 5.552, 21.954], [14.814, 4.336, 25.649], [14.812, 6.787, 18.312], [12.67, 8.033, 20.001], [12.678, 10.481, 23.954], [14.812, 9.261, 21.953], [12.681, 8.011, 25.649], [12.699, 10.499, 18.242], [10.549, 11.697, 19.992], [10.545, 14.172, 23.954], [12.683, 12.933, 21.955], [10.546, 11.709, 25.659], [10.533, 14.143, 18.24], [-0.017, 0.03, 15.255], [3.488, 0.851, 15.253], [1.189, 3.385, 15.179], [-1.387, 5.766, 15.184], [-3.964, 8.462, 15.254], [6.807, 1.713, 15.283], [4.544, 4.441, 15.195], [1.957, 6.823, 15.09], [-0.622, 9.214, 15.184], [10.373, 2.48, 15.273], [7.917, 5.159, 15.279], [5.331, 7.839, 15.189], [2.742, 10.242, 15.196], [-0.492, 1.988, 12.473], [2.952, 2.84, 12.473], [0.492, 5.396, 12.473], [-1.968, 7.952, 12.473], [-4.427, 10.508, 12.473], [6.395, 3.692, 12.473], [3.935, 6.248, 12.473], [1.476, 8.804, 12.473], [5.411, 0.284, 12.473], [9.838, 4.544, 12.473], [7.379, 7.1, 12.473], [4.919, 9.656, 12.473], [8.855, 1.136, 12.473], [0.0, 0.0, 9.858], [3.443, 0.852, 9.858], [0.984, 3.408, 9.858], [-1.476, 5.964, 9.858], [-3.935, 8.52, 9.858], [6.887, 1.704, 9.858], [4.427, 4.26, 9.858], [1.968, 6.816, 9.858], [-0.492, 9.372, 9.858], [10.33, 2.556, 9.858], [7.871, 5.112, 9.858], [5.411, 7.668, 9.858], [2.952, 10.224, 9.858], [-0.492, 1.988, 7.159], [2.952, 2.84, 7.159], [0.492, 5.396, 7.159], [-1.968, 7.952, 7.159], [-4.427, 10.508, 7.159], [6.395, 3.692, 7.159], [3.935, 6.248, 7.159], [1.476, 8.804, 7.159], [5.411, 0.284, 7.159], [9.838, 4.544, 7.159], [7.379, 7.1, 7.159], [4.919, 9.656, 7.159], [8.855, 1.136, 7.159]]}}, {"contact_thickness": "5 planes", "contact_strains": [0.0112, 0.0112], "area_A2": 141.67, "weight": 0.5, "values": {"electron_barrier_eV": -0.352, "hole_barrier_eV": 1.086, "work_function_of_slab_underside_eV": 3.576, "vacuum_level_change_on_adding_sheet_eV": 0.561, "rigid_work_of_separation_J_per_m2": 0.545, "spacing_between_outer_planes_A": 2.969}, "largest_force_eV_per_A": 0.012, "structure_from_learned_potential": {"cell_A": [[12.79, 0.0, 0.0], [-6.395, 11.076, 0.0], [0.0, 0.0, 35.446]], "symbols": ["Sb", "Sb", "Te", "Te", "Te", "Sb", "Sb", "Te", "Te", "Te", "Sb", "Sb", "Te", "Te", "Te", "Sb", "Sb", "Te", "Te", "Te", "Sb", "Sb", "Te", "Te", "Te", "Sb", "Sb", "Te", "Te", "Te", "Sb", "Sb", "Te", "Te", "Te", "Sb", "Sb", "Te", "Te", "Te", "Sb", "Sb", "Te", "Te", "Te", "Tl", "Tl", "Tl", "Tl", "Tl", "Tl", "Tl", "Tl", "Tl", "Tl", "Tl", "Tl", "Tl", "Tl", "Tl", "Tl", "Tl", "Tl", "Tl", "Tl", "Tl", "Tl", "Tl", "Tl", "Tl", "Tl", "Tl", "Tl", "Tl", "Tl", "Tl", "Tl", "Tl", "Tl", "Tl", "Tl", "Tl", "Tl", "Tl", "Tl", "Tl", "Tl", "Tl", "Tl", "Tl", "Tl", "Tl", "Tl", "Tl", "Tl", "Tl", "Tl", "Tl", "Tl", "Tl", "Tl", "Tl", "Tl", "Tl", "Tl", "Tl", "Tl", "Tl", "Tl", "Tl"], "positions_A": [[6.249, 4.314, 22.759], [6.262, 6.796, 26.743], [8.385, 5.563, 24.708], [6.266, 4.335, 28.434], [6.281, 6.767, 20.993], [4.16, 8.026, 22.774], [4.136, 10.497, 26.745], [6.279, 9.271, 24.724], [4.131, 8.033, 28.433], [4.174, 10.485, 20.992], [2.042, 11.711, 22.763], [2.002, 14.181, 26.736], [4.143, 12.966, 24.71], [2.003, 11.722, 28.434], [2.009, 14.183, 21.0], [10.527, 4.367, 22.766], [10.52, 6.794, 26.742], [12.66, 5.574, 24.709], [10.528, 4.335, 28.435], [10.521, 6.832, 20.999], [8.386, 8.03, 22.785], [8.396, 10.488, 26.75], [10.514, 9.263, 24.726], [8.391, 8.021, 28.443], [8.403, 10.489, 21.016], [6.282, 11.732, 22.784], [6.267, 14.182, 26.745], [8.405, 12.934, 24.724], [6.262, 11.73, 28.446], [6.238, 14.187, 21.001], [14.786, 4.318, 22.777], [14.792, 6.796, 26.734], [16.923, 5.56, 24.707], [14.8, 4.337, 28.432], [14.795, 6.796, 21.092], [12.659, 8.044, 22.779], [12.662, 10.486, 26.741], [14.807, 9.26, 24.708], [12.658, 8.023, 28.431], [12.69, 10.513, 21.002], [10.543, 11.705, 22.784], [10.536, 14.175, 26.74], [12.675, 12.941, 24.707], [10.539, 11.719, 28.441], [10.512, 14.15, 20.994], [0.062, 0.119, 18.127], [3.549, 0.764, 18.131], [1.428, 3.394, 18.1], [-1.281, 5.524, 18.115], [-4.073, 8.453, 18.139], [6.738, 1.791, 18.2], [4.685, 4.644, 18.114], [1.944, 6.827, 17.906], [-0.749, 9.004, 18.121], [10.357, 2.351, 18.195], [8.029, 5.173, 18.184], [5.202, 8.05, 18.115], [2.487, 10.258, 18.127], [-0.492, 1.988, 15.235], [2.952, 2.84, 15.235], [0.492, 5.396, 15.235], [-1.968, 7.952, 15.235], [-4.427, 10.508, 15.235], [6.395, 3.692, 15.235], [3.935, 6.248, 15.235], [1.476, 8.804, 15.235], [5.411, 0.284, 15.235], [9.838, 4.544, 15.235], [7.379, 7.1, 15.235], [4.919, 9.656, 15.235], [8.855, 1.136, 15.235], [0.0, 0.0, 12.5], [3.443, 0.852, 12.5], [0.984, 3.408, 12.5], [-1.476, 5.964, 12.5], [-3.935, 8.52, 12.5], [6.887, 1.704, 12.5], [4.427, 4.26, 12.5], [1.968, 6.816, 12.5], [-0.492, 9.372, 12.5], [10.33, 2.556, 12.5], [7.871, 5.112, 12.5], [5.411, 7.668, 12.5], [2.952, 10.224, 12.5], [-0.492, 1.988, 9.786], [2.952, 2.84, 9.786], [0.492, 5.396, 9.786], [-1.968, 7.952, 9.786], [-4.427, 10.508, 9.786], [6.395, 3.692, 9.786], [3.935, 6.248, 9.786], [1.476, 8.804, 9.786], [5.411, 0.284, 9.786], [9.838, 4.544, 9.786], [7.379, 7.1, 9.786], [4.919, 9.656, 9.786], [8.855, 1.136, 9.786], [0.0, 0.0, 7.0], [3.443, 0.852, 7.0], [0.984, 3.408, 7.0], [-1.476, 5.964, 7.0], [-3.935, 8.52, 7.0], [6.887, 1.704, 7.0], [4.427, 4.26, 7.0], [1.968, 6.816, 7.0], [-0.492, 9.372, 7.0], [10.33, 2.556, 7.0], [7.871, 5.112, 7.0], [5.411, 7.668, 7.0], [2.952, 10.224, 7.0]]}, "structure_after_dft": {"cell_A": [[12.79, 0.0, 0.0], [-6.395, 11.076, 0.0], [0.0, 0.0, 35.446]], "symbols": ["Sb", "Sb", "Te", "Te", "Te", "Sb", "Sb", "Te", "Te", "Te", "Sb", "Sb", "Te", "Te", "Te", "Sb", "Sb", "Te", "Te", "Te", "Sb", "Sb", "Te", "Te", "Te", "Sb", "Sb", "Te", "Te", "Te", "Sb", "Sb", "Te", "Te", "Te", "Sb", "Sb", "Te", "Te", "Te", "Sb", "Sb", "Te", "Te", "Te", "Tl", "Tl", "Tl", "Tl", "Tl", "Tl", "Tl", "Tl", "Tl", "Tl", "Tl", "Tl", "Tl", "Tl", "Tl", "Tl", "Tl", "Tl", "Tl", "Tl", "Tl", "Tl", "Tl", "Tl", "Tl", "Tl", "Tl", "Tl", "Tl", "Tl", "Tl", "Tl", "Tl", "Tl", "Tl", "Tl", "Tl", "Tl", "Tl", "Tl", "Tl", "Tl", "Tl", "Tl", "Tl", "Tl", "Tl", "Tl", "Tl", "Tl", "Tl", "Tl", "Tl", "Tl", "Tl", "Tl", "Tl", "Tl", "Tl", "Tl", "Tl", "Tl", "Tl", "Tl", "Tl"], "positions_A": [[6.256, 4.312, 22.677], [6.263, 6.8, 26.657], [8.388, 5.568, 24.646], [6.265, 4.338, 28.332], [6.275, 6.772, 20.94], [4.156, 8.029, 22.703], [4.138, 10.494, 26.658], [6.273, 9.268, 24.651], [4.13, 8.03, 28.342], [4.169, 10.491, 20.937], [2.033, 11.724, 22.679], [2.006, 14.182, 26.64], [4.144, 12.961, 24.647], [2.005, 11.717, 28.332], [2.004, 14.183, 20.909], [10.515, 4.36, 22.68], [10.528, 6.796, 26.658], [12.656, 5.566, 24.648], [10.535, 4.338, 28.332], [10.515, 6.827, 20.942], [8.384, 8.036, 22.7], [8.4, 10.489, 26.687], [10.52, 9.258, 24.651], [8.397, 8.027, 28.352], [8.399, 10.49, 20.926], [6.281, 11.729, 22.7], [6.274, 14.185, 26.657], [8.406, 12.941, 24.651], [6.27, 11.724, 28.353], [6.24, 14.189, 20.945], [14.785, 4.318, 22.704], [14.796, 6.798, 26.648], [16.93, 5.561, 24.648], [14.8, 4.342, 28.341], [14.796, 6.796, 21.015], [12.655, 8.044, 22.704], [12.664, 10.484, 26.655], [14.799, 9.266, 24.648], [12.666, 8.021, 28.341], [12.685, 10.509, 20.943], [10.534, 11.703, 22.698], [10.534, 14.179, 26.656], [12.669, 12.941, 24.645], [10.534, 11.718, 28.351], [10.516, 14.152, 20.938], [0.001, 0.053, 18.015], [3.498, 0.831, 18.013], [1.18, 3.389, 17.938], [-1.397, 5.768, 17.939], [-3.979, 8.47, 18.016], [6.814, 1.726, 18.049], [4.552, 4.431, 17.948], [1.961, 6.82, 17.83], [-0.613, 9.218, 17.939], [10.355, 2.472, 18.042], [7.932, 5.15, 18.045], [5.327, 7.85, 17.948], [2.744, 10.251, 17.948], [-0.492, 1.988, 15.211], [2.952, 2.84, 15.211], [0.492, 5.396, 15.211], [-1.968, 7.952, 15.211], [-4.427, 10.508, 15.211], [6.395, 3.692, 15.211], [3.935, 6.248, 15.211], [1.476, 8.804, 15.211], [5.411, 0.284, 15.211], [9.838, 4.544, 15.211], [7.379, 7.1, 15.211], [4.919, 9.656, 15.211], [8.855, 1.136, 15.211], [0.0, 0.0, 12.554], [3.443, 0.852, 12.554], [0.984, 3.408, 12.554], [-1.476, 5.964, 12.554], [-3.935, 8.52, 12.554], [6.887, 1.704, 12.554], [4.427, 4.26, 12.554], [1.968, 6.816, 12.554], [-0.492, 9.372, 12.554], [10.33, 2.556, 12.554], [7.871, 5.112, 12.554], [5.411, 7.668, 12.554], [2.952, 10.224, 12.554], [-0.492, 1.988, 9.933], [2.952, 2.84, 9.933], [0.492, 5.396, 9.933], [-1.968, 7.952, 9.933], [-4.427, 10.508, 9.933], [6.395, 3.692, 9.933], [3.935, 6.248, 9.933], [1.476, 8.804, 9.933], [5.411, 0.284, 9.933], [9.838, 4.544, 9.933], [7.379, 7.1, 9.933], [4.919, 9.656, 9.933], [8.855, 1.136, 9.933], [0.0, 0.0, 7.24], [3.443, 0.852, 7.24], [0.984, 3.408, 7.24], [-1.476, 5.964, 7.24], [-3.935, 8.52, 7.24], [6.887, 1.704, 7.24], [4.427, 4.26, 7.24], [1.968, 6.816, 7.24], [-0.492, 9.372, 7.24], [10.33, 2.556, 7.24], [7.871, 5.112, 7.24], [5.411, 7.668, 7.24], [2.952, 10.224, 7.24]]}}], "notes_on_the_results": {"notes": ["in the slab's own method the sheet's conduction edge lies at −0.10 eV from the Fermi level, so with 0.1 eV of smearing electrons enter that band and hold the Fermi level there; the electron barrier uses HSE06's edge with its spin–orbit shift, which lies at −0.23 eV from that one", "a negative electron barrier means that there is none, and its size is overstated, by up to 0.23 eV, since in the slab's own method, which has no spin–orbit coupling, that band begins to fill so much later"]}, "run_times": ["starting structure from the learned potential PET-MAD, 2 runs (97 to 110 atoms): 33 to 37 s each on 16 vCPUs (AMD EPYC).", "r²SCAN+rVV10 relaxation in our DFT code, 2 runs (97 to 110 atoms): 440 to 911 s each on 60 vCPUs (AMD EPYC).", "r²SCAN+rVV10 single point in our DFT code, 2 runs (97 to 110 atoms): 173 to 308 s each on 60 vCPUs (AMD EPYC).", "r²SCAN+rVV10 single points on the whole and its two parts in our DFT code, 2 runs (97 to 110 atoms): 269 to 485 s each on 60 vCPUs (AMD EPYC).", "single point in r²SCAN+rVV10, in our DFT code, 2 runs (52 to 65 atoms): 59 to 158 s each on 16 vCPUs (AMD EPYC, Intel Xeon)."]}